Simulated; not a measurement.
{"formula": "Cs2TlAsBr6", "space_group": "Fm-3m", "property": "Bader charges", "method": {"name": "r²SCAN+rVV10, with Bader's analysis of the density", "program": "our DFT code", "known_error": "In our tests on over 100 crystals, our DFT code's and VASP's mean charges of an element differed by 0.01 e in the median, and by about 0.3 e at most, in perchlorates, where our DFT code's match a calculation with all the electrons."}, "notes": ["A Bader charge is not an oxidation state: in a salt it's usually smaller, and in an alloy it also counts how the atoms share the space.", "Our own script averages the atoms' charges, and gives any maximum of the density on a bond between two like atoms of a non-metal or metalloid to those atoms.", "The values leave out spin–orbit coupling.", "The remaining notes are on the crystal's structure and ground state.", "Without spin–orbit coupling, the gap in r²SCAN+rVV10 of a halide of Tl or Pb is typically about 10% too narrow.", "With spin–orbit coupling a gap in r²SCAN+rVV10 is usually too narrow, so it needn't be nearer the real one than the gap without."], "structure": {"cell": {"a": 11.359}, "sites": [["Cs", "8c", 0.25, 0.25, 0.25], ["Tl", "4a", 0, 0, 0], ["As", "4b", 0.5, 0.5, 0.5], ["Br", "24e", 0.2676, 0, 0]], "relaxed_in": "r²SCAN+rVV10", "starting_structure": "a calculated one from the Materials Project"}, "values": {"mean_charges_e": {"Cs": 0.88, "Tl": 0.68, "As": 1.02, "Br": -0.58}, "mean_basin_volumes_Å3": {"Cs": 42.5, "Tl": 27.3, "As": 15.7, "Br": 39.5}}, "ground_state": {"method": "r²SCAN+rVV10", "program": "our DFT code", "energy_above_hull_meV_per_atom": 34, "magnetic_order": "none"}, "run_times": {"this_property": ["Our DFT code, r²SCAN+rVV10 single point with Bader charges (10 atoms, 5×5×5 k-mesh): 17 s on 4 vCPUs (Intel Xeon)."]}}